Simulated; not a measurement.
{"formula": "CuGaCl4", "space_group": "P-42c", "property": "Raman spectrum", "method": {"name": "harmonic modes at Γ, from force constants, Born charges and Raman tensors by perturbation theory in r²SCAN, with Placzek's formula for a powder's areas at 532 nm and 300 K, off resonance", "program": "The DFT code, with our own scripts for the modes, their symmetries and their areas", "known_error": "In our tests on 40 insulators, half of 110 measured Raman lines were met within 1.4%, and nine in ten within 7%; the line of largest area was the one that is measured strongest in 8 of 10 crystals (whose spectra we took from memory), and no efficiency was set against a measured one."}, "notes": ["Strongest means of largest area. Widths aren't calculated, and a narrow line may stand taller.", "Only a few kinds of bond are examined in naming a mode's motion, so it may also stretch others.", "Polar modes are given at their transverse frequencies, with only the Raman area that is scattered within about 15 cm⁻¹ of those. Their longitudinal and oblique waves scatter at other frequencies, and are left out of the lines, the total and the shares.", "Copper's filled 3d levels lie too high in r²SCAN, which often makes the gap far too narrow, so the electrons' response may be several times too large.", "Stability away from Γ wasn't calculated.", "The remaining notes are on the crystal's structure and ground state.", "r²SCAN puts Cu's and Ag's filled d levels too high, so such a compound's gap is typically 1 to 2 eV too narrow, and can close."], "caution": "Some of these results are doubtful; see the notes after them.", "structure": {"cell": {"a": 5.43, "c": 10.141}, "sites": [["Cu", "2e", 0, 0, 0], ["Ga", "2b", 0.5, 0, 0.25], ["Cl", "8n", 0.2358, 0.2665, 0.6261]], "relaxed_in": "r²SCAN", "starting_structure": "a measured one from the Crystallography Open Database"}, "values": {"lines_allowed_by_symmetry": 20, "strongest_line_cm-1": 332, "strongest_line_percent_of_area": 36, "strongest_line_efficiency_1e-9_per_cm_per_sr": 560, "total_efficiency_1e-9_per_cm_per_sr": 1600, "lines": [{"frequency_cm-1": 51, "symmetry": "E", "area_percent_of_strongest": 6, "kinetic_energy_and_motion": "Cu 52%, Cl 32%, Ga 15%"}, {"frequency_cm-1": 58, "symmetry": "E", "area_percent_of_strongest": 36, "kinetic_energy_and_motion": "Cl 69%, Cu 23%"}, {"frequency_cm-1": 62, "symmetry": "B2", "area_percent_of_strongest": 5, "kinetic_energy_and_motion": "Cu 52%, Cl 46%"}, {"frequency_cm-1": 64, "symmetry": "E", "area_percent_of_strongest": 4, "kinetic_energy_and_motion": "Cl 98%"}, {"frequency_cm-1": 74, "symmetry": "E", "area_percent_of_strongest": "<1", "kinetic_energy_and_motion": "Cu 52%, Ga 29%, Cl 19%"}, {"frequency_cm-1": 76, "symmetry": "B1", "area_percent_of_strongest": 1, "kinetic_energy_and_motion": "Cu 83%, Cl 17%"}, {"frequency_cm-1": 123, "symmetry": "B1", "area_percent_of_strongest": 1, "kinetic_energy_and_motion": "Cl 98%"}, {"frequency_cm-1": 126, "symmetry": "A1", "area_percent_of_strongest": "<1", "kinetic_energy_and_motion": "Cl 100%"}, {"frequency_cm-1": 131, "symmetry": "E", "area_percent_of_strongest": 3, "kinetic_energy_and_motion": "Cl 58%, Ga 39%"}, {"frequency_cm-1": 139, "symmetry": "B2", "area_percent_of_strongest": 4, "kinetic_energy_and_motion": "Cl 59%, Ga 38%"}, {"frequency_cm-1": 186, "symmetry": "E", "area_percent_of_strongest": 5, "kinetic_energy_and_motion": "Cl 71%, Cu 28%; stretches Cu–Cl"}, {"frequency_cm-1": 189, "symmetry": "B2", "area_percent_of_strongest": "<1", "kinetic_energy_and_motion": "Cl 79%, Cu 21%; stretches Cu–Cl"}, {"frequency_cm-1": 210, "symmetry": "E", "area_percent_of_strongest": 78, "kinetic_energy_and_motion": "Cl 73%, Cu 18%; stretches Cu–Cl"}, {"frequency_cm-1": 215, "symmetry": "B1", "area_percent_of_strongest": 22, "kinetic_energy_and_motion": "Cl 85%; stretches Cu–Cl"}, {"frequency_cm-1": 217, "symmetry": "A1", "area_percent_of_strongest": 3, "kinetic_energy_and_motion": "Cl 100%"}, {"frequency_cm-1": 326, "symmetry": "B1", "area_percent_of_strongest": 5, "kinetic_energy_and_motion": "Cl 100%; stretches Ga–Cl"}, {"frequency_cm-1": 332, "symmetry": "A1", "area_percent_of_strongest": 100, "kinetic_energy_and_motion": "Cl 100%; stretches Ga–Cl"}, {"frequency_cm-1": 351, "symmetry": "B2", "area_percent_of_strongest": 1, "kinetic_energy_and_motion": "Cl 65%, Ga 35%; stretches Ga–Cl"}, {"frequency_cm-1": 357, "symmetry": "E", "area_percent_of_strongest": 3, "kinetic_energy_and_motion": "Cl 66%, Ga 34%; stretches Ga–Cl"}, {"frequency_cm-1": 360, "symmetry": "E", "area_percent_of_strongest": 1, "kinetic_energy_and_motion": "Cl 63%, Ga 37%; stretches Ga–Cl"}], "optical_modes_by_where_symmetry_allows_them": {"Raman": "3A1 + 4B1", "Raman and infrared": "4B2 + 9E", "neither Raman nor infrared": "4A2"}, "mean_electronic_permittivity": 3.17}, "ground_state": {"method": "r²SCAN", "program": "dft", "energy_above_hull_meV_per_atom": 0, "magnetic_order": "none"}, "notes_on_the_results": {"notes": ["The line at 210 cm⁻¹ is 78% as strong as the strongest, so the calculation's error could make them change places.", "In the vibration at 332 cm⁻¹, with the largest move of an atom taken as 0.1 Å, the first-order changes of length include +0.10 Å for Ga–Cl (2.20 Å long) and −0.05 Å for Cu–Cl (2.32 Å long).", "With a least direct gap of only 2.39 eV in r²SCAN, the Raman strengths are rough, and in our test a gap of 1.2 eV gave ZnO the wrong strongest line. They grow fast as a gap narrows, so any error in the gap shows in them, and a laser of 2.33 eV that is near the real gap, or above it, gives other strengths, by resonance."]}, "run_times": {"this_property": ["r²SCAN DFPT Γ-point phonons, permittivity and Born charges with their ground state (12 atoms, 75 k-points, further k-points of its own for the field's response): 62 s on 16 vCPUs (Intel Xeon).", "r²SCAN DFPT Raman tensors and χ⁽²⁾ with their ground state (12 atoms, 75 k-points, further k-points of its own for the field's response): 1.7 min on 16 vCPUs (Intel Xeon).", "Together these used 44 vCPU-minutes."]}}